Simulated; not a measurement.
{"material": "amorphous Al₀.₆Hf₀.₄O₁.₇ on Si", "family": "amorphous insulators on silicon, germanium and other cubic channels", "design": {"channel": "Si", "host": "Al", "guest": "Hf", "share": 0.4, "nitrogen": 0}, "what": "one cell of amorphous Al₀.₆Hf₀.₄O₁.₇", "formula": "Al24Hf16O68", "method": "Quenched from the melt with the learned potential PET-MAD, which also gave the vibrations, and relaxed with its cell in r²SCAN (our DFT code). The gap with vibrations is from one snapshot, so its difference from the gap at rest is noisy. A gap is at Γ. It passes over one filled level for every 20 anions, and up to as many empty ones that are spread over fewer than ten atoms. The optical permittivity is from r²SCAN in VASP.", "check_against_measurements": {"summary": "This method failed its check, against internal photoemission from one group on 12 channels and photoemission from seven groups on silicon. Between channels, a change in the insulator's conduction edge over the channel's valence edge was 0.68 eV off (root mean square), where 0.5 was allowed and predicting no change gives 0.70. A change of insulator was 0.69 eV off for electrons, against 0.64, and 0.87 for holes, against 0.92. Without silica, both were about twice as far off as predicting no change. Against internal photoemission, the conduction edges of insulators other than silica lay 0.5 eV too low on silicon, on average, and 0.5 eV too high on germanium. Barriers for holes were 0.7 eV too high on average, and Al₂O₃'s and HfO₂'s on silicon 0.9 to 2.3 eV too high. Nine of the alloy channels weren't compared, SiGe among them. The channel's gap, which the barrier for electrons subtracts, is unchecked, as are the density, the permittivity and the bonds.", "properties": {}}, "caveats": ["By our own rule, a cell is partly crystallised if its cations' strongest Bragg peak is over half a perfect crystal's. Glassy ones have 0.15 to 0.4 of it, and some lie between.", "The hybrid's gaps of these glasses can miss those of real films by about 2 eV either way. Silica's is 9.9 eV against a measured 8.9 (Afanas'ev and Stesmans, 2000)."], "quench_ps": 13.8, "partly_crystallised": false, "density_g_cm3": 5.7, "optical_permittivity_zz": 3.228, "gap_ev": {"r2scan": 4.73, "hse06": 5.787, "dielectric_dependent_pbe0": 7.111, "dielectric_dependent_pbe0_with_vibrations": 6.948}, "cations": {"Al": {"anions_around": 4.458, "median_bond_angstrom": 1.796}, "Hf": {"anions_around": 6.438, "median_bond_angstrom": 2.116}}, "largest_force_left_ev_angstrom": 0.032, "structure_from_learned_potential": {"lattice_angstrom": [[10.99, 0.0, 0.0], [0.0, 10.99, 0.0], [0.0, 0.0, 10.99]], "sites_fractional": [["O", 0.3828, 0.1522, 0.6457], ["Al", 0.139, 0.8916, 0.9048], ["O", 0.0434, 0.9246, 0.0415], ["O", 0.5329, 0.297, 0.9229], ["Al", 0.5257, 0.749, 0.798], ["Al", 0.9893, 0.0377, 0.2748], ["O", 0.8305, 0.7453, 0.5944], ["O", 0.0131, 0.9793, 0.8316], ["Al", 0.0074, 0.608, 0.8289], ["O", 0.7864, 0.9622, 0.0067], ["O", 0.9806, 0.5603, 0.9927], ["Hf", 0.4447, 0.8089, 0.115], ["Al", 0.753, 0.6215, 0.6581], ["O", 0.2678, 0.8795, 0.0261], ["O", 0.7149, 0.4624, 0.0446], ["O", 0.9299, 0.1336, 0.3866], ["Al", 0.6231, 0.6564, 0.3155], ["Al", 0.9449, 0.7304, 0.3376], ["O", 0.9327, 0.1222, 0.149], ["O", 0.6901, 0.8212, 0.8013], ["O", 0.2761, 0.981, 0.5028], ["O", 0.9374, 0.3848, 0.1483], ["O", 0.7455, 0.1998, 0.5444], ["O", 0.5105, 0.8577, 0.9506], ["O", 0.2267, 0.4309, 0.0338], ["Al", 0.8812, 0.4643, 0.4561], ["Hf", 0.8294, 0.2492, 0.2436], ["O", 0.2136, 0.3396, 0.6072], ["O", 0.3195, 0.464, 0.2787], ["O", 0.7181, 0.9461, 0.4983], ["O", 0.9321, 0.9361, 0.6129], ["O", 0.1286, 0.7307, 0.8665], ["O", 0.5546, 0.6542, 0.1668], ["Al", 0.9982, 0.0535, 0.6932], ["Hf", 0.6419, 0.9976, 0.8946], ["Hf", 0.8836, 0.5686, 0.1453], ["O", 0.2601, 0.2033, 0.413], ["O", 0.4418, 0.4182, 0.5459], ["O", 0.3217, 0.7053, 0.4908], ["O", 0.985, 0.3873, 0.5397], ["Hf", 0.0455, 0.3185, 0.6817], ["O", 0.0329, 0.2235, 0.935], ["Al", 0.0041, 0.7833, 0.6008], ["Hf", 0.5602, 0.1014, 0.219], ["O", 0.3628, 0.3475, 0.8001], ["O", 0.589, 0.6386, 0.91], ["O", 0.6078, 0.8909, 0.1932], ["O", 0.5806, 0.5291, 0.405], ["Hf", 0.1565, 0.8277, 0.1639], ["Al", 0.2231, 0.7041, 0.7254], ["O", 0.3121, 0.204, 0.9954], ["Hf", 0.4646, 0.6183, 0.5318], ["Al", 0.5625, 0.9077, 0.4723], ["Al", 0.7402, 0.6969, 0.8985], ["O", 0.9319, 0.5668, 0.3485], ["O", 0.7843, 0.368, 0.3719], ["Al", 0.3137, 0.5263, 0.1354], ["Hf", 0.6385, 0.3544, 0.5105], ["O", 0.2661, 0.845, 0.3107], ["Al", 0.5794, 0.5488, 0.043], ["O", 0.5564, 0.08, 0.0355], ["O", 0.1749, 0.8364, 0.6372], ["Hf", 0.0583, 0.3874, 0.9973], ["Hf", 0.3865, 0.3262, 0.3613], ["O", 0.7559, 0.1886, 0.9002], ["O", 0.7661, 0.4912, 0.5704], ["O", 0.4812, 0.0676, 0.8208], ["Hf", 0.3091, 0.039, 0.3247], ["Al", 0.7716, 0.8949, 0.6448], ["O", 0.5118, 0.9004, 0.6227], ["O", 0.8363, 0.6163, 0.8017], ["Al", 0.3297, 0.4245, 0.6683], ["O", 0.7284, 0.0896, 0.297], ["O", 0.5563, 0.7556, 0.4208], ["O", 0.0534, 0.4451, 0.8161], ["Al", 0.2179, 0.8219, 0.4691], ["Al", 0.7485, 0.1887, 0.7128], ["Hf", 0.3699, 0.0437, 0.9774], ["Al", 0.673, 0.2985, 0.9936], ["Al", 0.7868, 0.0818, 0.4465], ["Al", 0.2487, 0.1842, 0.5691], ["O", 0.491, 0.0137, 0.3781], ["O", 0.7761, 0.7009, 0.2742], ["O", 0.4421, 0.4717, 0.0511], ["O", 0.2527, 0.9914, 0.8356], ["Al", 0.3778, 0.3471, 0.9638], ["O", 0.0173, 0.703, 0.1902], ["O", 0.1178, 0.1383, 0.6416], ["Hf", 0.7774, 0.8605, 0.1602], ["O", 0.3972, 0.1947, 0.2341], ["O", 0.5885, 0.6504, 0.6701], ["O", 0.3167, 0.5767, 0.6858], ["O", 0.9112, 0.8948, 0.2847], ["Al", 0.4769, 0.229, 0.7693], ["O", 0.9114, 0.1904, 0.7159], ["O", 0.3709, 0.7831, 0.7654], ["O", 0.7956, 0.714, 0.0452], ["O", 0.558, 0.2665, 0.3787], ["Hf", 0.938, 0.0744, 0.9712], ["O", 0.0518, 0.6479, 0.6765], ["O", 0.6793, 0.2474, 0.145], ["Hf", 0.3506, 0.9596, 0.6799], ["O", 0.0553, 0.7781, 0.4455], ["O", 0.6117, 0.2834, 0.6937], ["O", 0.2997, 0.6847, 0.1308], ["O", 0.7289, 0.0292, 0.7315], ["O", 0.4, 0.983, 0.1638], ["O", 0.1402, 0.0128, 0.2468]]}, "structure_after_r2scan": {"lattice_angstrom": [[10.866, -0.139, 0.07], [-0.139, 10.898, -0.164], [0.07, -0.164, 11.299]], "sites_fractional": [["O", 0.3801, 0.1498, 0.6573], ["Al", 0.139, 0.8871, 0.9081], ["O", 0.0426, 0.9231, 0.0414], ["O", 0.5296, 0.2981, 0.9202], ["Al", 0.5218, 0.73, 0.8127], ["Al", 0.9949, 0.0474, 0.2733], ["O", 0.83, 0.7452, 0.5958], ["O", 0.0121, 0.9738, 0.8333], ["Al", 0.0035, 0.6069, 0.8256], ["O", 0.7809, 0.9667, 0.0104], ["O", 0.9702, 0.5618, 0.9856], ["Hf", 0.4387, 0.8135, 0.121], ["Al", 0.7471, 0.6243, 0.6624], ["O", 0.2652, 0.8791, 0.028], ["O", 0.7159, 0.5025, 0.1059], ["O", 0.9387, 0.1481, 0.3809], ["Al", 0.6177, 0.6518, 0.3098], ["Al", 0.9442, 0.7373, 0.3378], ["O", 0.9386, 0.1242, 0.15], ["O", 0.6794, 0.8061, 0.8207], ["O", 0.2737, 0.9905, 0.5013], ["O", 0.9436, 0.3918, 0.1461], ["O", 0.7488, 0.1908, 0.5471], ["O", 0.5037, 0.8554, 0.9606], ["O", 0.2228, 0.4323, 0.0263], ["Al", 0.8777, 0.4706, 0.4573], ["Hf", 0.8366, 0.2613, 0.2359], ["O", 0.2165, 0.338, 0.6091], ["O", 0.3038, 0.4593, 0.2749], ["O", 0.7281, 0.9493, 0.4794], ["O", 0.9475, 0.9369, 0.6082], ["O", 0.1303, 0.7276, 0.8629], ["O", 0.5395, 0.6647, 0.1728], ["Al", 0.0021, 0.0535, 0.7021], ["Hf", 0.6454, 0.9802, 0.8853], ["Hf", 0.8785, 0.5743, 0.1456], ["O", 0.2812, 0.2131, 0.421], ["O", 0.4509, 0.4157, 0.5521], ["O", 0.3268, 0.7056, 0.4803], ["O", 0.9784, 0.3998, 0.5458], ["Hf", 0.044, 0.321, 0.6737], ["O", 0.0165, 0.2252, 0.9364], ["Al", 0.0123, 0.7819, 0.5989], ["Hf", 0.5631, 0.104, 0.222], ["O", 0.3645, 0.3544, 0.8017], ["O", 0.5868, 0.6223, 0.9222], ["O", 0.6062, 0.8997, 0.1923], ["O", 0.5507, 0.5228, 0.384], ["Hf", 0.1559, 0.8321, 0.1668], ["Al", 0.2247, 0.7033, 0.7236], ["O", 0.3124, 0.2013, 0.9918], ["Hf", 0.4658, 0.6206, 0.5294], ["Al", 0.5665, 0.9094, 0.463], ["Al", 0.7398, 0.6886, 0.9085], ["O", 0.9216, 0.5746, 0.3522], ["O", 0.7878, 0.3599, 0.3782], ["Al", 0.3047, 0.5242, 0.1383], ["Hf", 0.6419, 0.3398, 0.5195], ["O", 0.271, 0.851, 0.3087], ["Al", 0.5745, 0.55, 0.0609], ["O", 0.5625, 0.0861, 0.0327], ["O", 0.1874, 0.8334, 0.6333], ["Hf", 0.051, 0.3932, 0.9894], ["Hf", 0.4005, 0.3442, 0.358], ["O", 0.7426, 0.1624, 0.8854], ["O", 0.7528, 0.4981, 0.563], ["O", 0.4862, 0.061, 0.8223], ["Hf", 0.3128, 0.0491, 0.3264], ["Al", 0.7866, 0.9002, 0.6144], ["O", 0.5067, 0.9067, 0.6049], ["O", 0.8312, 0.6137, 0.8003], ["Al", 0.3354, 0.4238, 0.67], ["O", 0.7357, 0.0942, 0.2887], ["O", 0.571, 0.7511, 0.4261], ["O", 0.051, 0.4448, 0.8111], ["Al", 0.2244, 0.8241, 0.4635], ["Al", 0.7463, 0.1731, 0.7114], ["Hf", 0.3706, 0.0396, 0.9765], ["Al", 0.6412, 0.2262, 0.9928], ["Al", 0.7944, 0.0914, 0.4331], ["Al", 0.254, 0.1788, 0.5689], ["O", 0.4937, 0.0123, 0.3721], ["O", 0.7721, 0.7099, 0.2703], ["O", 0.4387, 0.4651, 0.0631], ["O", 0.2531, 0.9857, 0.8389], ["Al", 0.3725, 0.3494, 0.9626], ["O", 0.0193, 0.7089, 0.1954], ["O", 0.1195, 0.1387, 0.6432], ["Hf", 0.7783, 0.8683, 0.1633], ["O", 0.4056, 0.2047, 0.2359], ["O", 0.5829, 0.6462, 0.6768], ["O", 0.3165, 0.5781, 0.6754], ["O", 0.9169, 0.9021, 0.2861], ["Al", 0.4752, 0.2273, 0.7736], ["O", 0.9103, 0.1881, 0.7154], ["O", 0.3772, 0.7825, 0.767], ["O", 0.8031, 0.7279, 0.0445], ["O", 0.5652, 0.259, 0.3833], ["Hf", 0.9408, 0.0653, 0.9777], ["O", 0.0501, 0.6502, 0.6768], ["O", 0.6862, 0.2539, 0.1385], ["Hf", 0.3522, 0.9574, 0.6794], ["O", 0.0584, 0.7795, 0.4459], ["O", 0.6133, 0.271, 0.6954], ["O", 0.2902, 0.6842, 0.1313], ["O", 0.7299, 0.0077, 0.7198], ["O", 0.3997, 0.9933, 0.1618], ["O", 0.1463, 0.0193, 0.2448]]}, "run_times": ["r²SCAN and HSE06 on the channel's crystal in our DFT code (8 atoms): 26 s on 16 vCPUs (Intel Xeon).", "melt, quench and vibrations of the glass with PET-MAD, 6 runs (108 atoms): 1,012 to 2,528 s each on 4 vCPUs (AMD EPYC, Intel Xeon).", "r²SCAN relaxation of the glass in our DFT code, 6 runs (108 atoms): 90 to 277 s each on 16 vCPUs (AMD EPYC, Intel Xeon).", "levels of the glass in our DFT code, once with HSE06 and twice with dielectric-dependent PBE0, 6 runs (108 atoms): 257 to 540 s each on 16 vCPUs (AMD EPYC, Intel Xeon).", "melt and quench of the insulator on the channel with PET-MAD, 10 runs (231 atoms): 638 to 1,992 s each on 16 vCPUs (AMD EPYC, Intel Xeon).", "r²SCAN relaxation of the stack in our DFT code, 10 runs (231 atoms): 104 to 374 s each on 16 vCPUs (AMD EPYC, Intel Xeon)."]}